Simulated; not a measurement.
{"reaction": "[CrCl₄(H₂O)₂]⁻ + Cl⁻ ⇌ [CrCl₅(H₂O)]²⁻ + H₂O", "what": "Binding of Cl⁻, to give Cr(III) with 5 × chloride, at a net charge of −2", "ligand": {"name": "chloride", "as_a_neutral_molecule": "HCl", "SMILES_without_its_movable_protons,_and_with_its_donors_numbered": "[Cl-:1]"}, "about": "An equilibrium in water at 25 °C and infinite dilution, of the sort that decides what wet etches, cleans and polishes dissolve and keep in solution. A complex here has one central atom, and is given in its lowest form found, with whatever number of bound waters that has. Ions and ligands are crossed to fill series, so many of these species would really precipitate, polymerise or react further, or form too slowly to be seen, and none of that is considered.", "series": ["Binding of Cl⁻, to give M(III) with 5 × chloride, at a net charge of −2", "Binding of L, with a charge of −1, to give Cr(III) with 5 × L, at a net charge of −2", "Binding of Cl⁻, to give Cr(III) with n × chloride, at a net charge of +3 − n"], "method": {"solvent": "There are two models of the water, both inside a continuum. The fuller one gives each solute 12 explicit outer waters, beyond any that are bound to its centre. The other has no outer waters. The continuum has no hydrogen bonds, and hydrates small or highly charged ions too weakly, so without outer waters a reaction that neutralises charge is often too favourable by many powers of ten.", "structures": "The learned potential OrbMol-v2, with a cheap continuum and corrections from DFT, searched the number of bound waters, the donors, the protons' places, the shape and the conformation. The lowest forms were then relaxed in B3LYP-D4 by PySCF, in C-PCM water with SMD's radii, with def2-SVP on H to F, def2-TZVP on heavier atoms (less the main groups' f functions), and diffuse functions on N, chalcogens and halogens. They were ranked by their free energy in ωB97M-V, the main method, less 8 kJ/mol for each bound water, which is our estimate of its gain from outer waters. The lowest was given outer waters, as were any close second and any likely form with one or two more bound waters, which may last only among outer ones. The lowest of those was then taken, by that method and the potential's vibrations, or by DFT's own where those were in doubt. It's used in every method. The model with no outer waters uses the form from which that cluster was begun, which needn't be its own lowest. Except under its clusters, a species is described below as it is with no outer waters.", "outer_waters": "The learned potential searched about 250 arrangements of the outer waters on that form, and B3LYP-D4 relaxed the whole of the likeliest cluster in which the solute keeps its protons and ligands. Its vibrations are from one-sided differences of DFT's forces, less the potential's estimate of their anharmonic error. A solute X has the chemical potential of X(H₂O)₁₂, less that of (H₂O)₁₂ at a twelfth of the liquid's concentration. One minimum so stands for the liquid's many arrangements. Bound waters may come off as it relaxes, which leaves more than 12 outer ones, and those further ones are subtracted at water's own chemical potential. The solute's conformation isn't searched again among the waters, so it may keep an inner hydrogen bond that they would really open. A free ligand, or an ion with only water's ligands, usually has the mean of two or three independent searches. Any CCSD(T) value with outer waters is ωB97M-V's, plus what CCSD(T) changes in the reaction without them, in which each proton is for this counted as H₃O⁺ less H₂O. There is none if a species has another form among the waters.", "free_energies": "All methods share the terms for nuclear motion: a rigid rotor with B3LYP-D4's unscaled harmonic vibrations, from differences of its forces, with Grimme's free-rotor entropy for modes under about 100 cm⁻¹. Small imaginary wavenumbers, which waters' nearly free turns often give, count as real. The terms include the spin's multiplicity and the symmetry number, which for a complex and its clusters is that of its donors on the nearest ideal polyhedron, halved if it's chiral and its ligand isn't. A linear complex has the whole molecule's, if that is larger. Other forms, conformers and orbital degeneracy aren't counted. Solutes are at 1 mol/L, and water is the pure liquid.", "stand_ins": "So it searched again, with a closed-shell element standing in for the centre, for the forms and outer waters of [CrCl₄(H₂O)₂]⁻, and for the forms and outer waters of [CrCl₅(H₂O)]²⁻. DFT relaxed both results with the real element, and the second was taken if it was clearly lower or a new form.", "energies": "Final energies are single points by PySCF, in the def2-TZVPD basis with density fitting, in SMD's continuum of water at 25 °C, with SMD18's radii for Br and I and at least 2 Å for each metal. Elements past Kr have def2's scalar-relativistic core potentials, and there is no other relativity, no spin–orbit coupling and no counterpoise correction. The second continuum is C-PCM, with 1.2 times the van der Waals radii (1.32 Å for H, and at least 2.4 Å for metals) and no surface tensions. The values in a vacuum are on the same structures. There most ions with two or more negative charges don't bind their last electrons, which only the basis holds in. Open shells are unrestricted. Several fillings of the centre's open shell were tried where its levels lie close.", "water": "With outer waters, a water molecule's chemical potential is the step from (H₂O)₁₂ to (H₂O)₁₃, by the means of about 16 searches of each. Without them, it's that of one molecule in the continuum, at 55.34 mol/L.", "properties": "Charges, spins and Wiberg's bond orders are of ωB97M-V's orbitals in SMD, in intrinsic atomic orbitals that are built on the free atoms' Hartree–Fock orbitals. The frontier levels are that calculation's too, where the lowest empty one is often a diffuse state, and the dipole is about the centre of mass.", "tests": "Of 464 species that were searched again with twice the starts, 13 came out over 14 kJ/mol lower with outer waters, which is 2.5 powers of ten in a constant, and 13 as much higher. The largest fall was 25 kJ/mol. Of 925 searches of outer waters on ions that had several, 1 ended over 25 kJ/mol above their middle one, or the lower of two. Such a stray is left out, but wouldn't be noticed in a complex with a ligand, which nearly always has only one. In 189 reactions with no outer waters, ωB97M-V/def2-QZVPPD was 2.9 kJ/mol from the main method on average (4.2% of their free energies' mean size). In 189 reactions with no outer waters, ωB97M-V by Psi4 was 0.9 kJ/mol from the main method on average (1.3% of their free energies' mean size).", "runs": "The runs below include those on rival forms, whose warnings needn't apply to the forms that are used."}, "results": [{"model": "with 12 outer waters", "equation": "[CrCl₄(H₂O)₂]⁻ + Cl⁻ ⇌ [CrCl₅(H₂O)]²⁻ + H₂O", "known_error": "Against 553 binding constants that were measured, or follow from measured constants, ωB97M-V's values with 12 outer waters were 2.5 powers of ten off on average (50% of their mean size), with a mean error of +1.8. The other methods' average misses were: PBE0-D3(BJ) 3.3, r²SCAN-D4 2.9, CCSD(T) 2.5 (on 131). Between like-charged cases that differ only in the ion or the ligand, the 2741 changes were off by 67% of their measured mean size, and 92% of the 1754 of a power of ten or more had the right sign. Within one oxidation state, the 2708 changes were off by 67% of their measured mean size, and 92% of the 1736 of a power of ten or more had the right sign. The check of ωB97M-V, whose marks were 2 powers of ten, 50% and 85%, was missed. For the 270 with a ligand that we class, like this one, as binding by one donor, the mean error was +0.3, with a standard deviation of 1.9. For the 12 with this case's charges, the mean error was −0.8, with a standard deviation of 2.0. For the 16 with this ion, the mean error was +0.8, with a standard deviation of 3.0. For the 39 with this ligand, the mean error was −1.0, with a standard deviation of 2.0.", "scatter": "Independent searches of one solute's outer waters scatter by about 6 kJ/mol, which here is a standard deviation of about 1.5 in the value.", "log₁₀ K of binding": {"ωB97M-V": -7.9, "PBE0-D3(BJ)": -7.9, "r²SCAN-D4": -8.2}, "agreement": "The 3 methods agree in sign, and span 0.3, or 4% of ωB97M-V's value. They share the structures and the model of the water, whose errors aren't in that spread."}, {"model": "with no outer waters", "equation": "[CrCl₄(H₂O)₂]⁻ + Cl⁻ ⇌ [CrCl₅(H₂O)]²⁻ + H₂O", "known_error": "Against 553 binding constants that were measured, or follow from measured constants, ωB97M-V's values with no outer waters were 9.3 powers of ten off on average (185% of their mean size), with a mean error of +9.3. The other methods' average misses were: PBE0-D3(BJ) 10.0, r²SCAN-D4 10.1, LC-ωPBE-D3(BJ) 10.4, CCSD(T) 9.1 (on 188). Between like-charged cases that differ only in the ion or the ligand, the 2741 changes were off by 121% of their measured mean size, and 93% of the 1754 of a power of ten or more had the right sign. Within one oxidation state, the 2708 changes were off by 120% of their measured mean size, and 93% of the 1736 of a power of ten or more had the right sign. The check of ωB97M-V, whose marks were 2 powers of ten, 50% and 85%, was missed. For the 270 with a ligand that we class, like this one, as binding by one donor, the mean error was +6.9, with a standard deviation of 5.1. For the 12 with this case's charges, the mean error was +3.5, with a standard deviation of 5.4. For the 16 with this ion, the mean error was +14.1, with a standard deviation of 9.2. For the 39 with this ligand, the mean error was +8.3, with a standard deviation of 4.2.", "log₁₀ K of binding": {"ωB97M-V": 0.3, "PBE0-D3(BJ)": 0.7, "r²SCAN-D4": 0.5, "LC-ωPBE-D3(BJ)": 0.5}, "agreement": "The 4 methods agree in sign, and span 0.4. They share the structures and the model of the water, whose errors aren't in that spread.", "in_another_continuum": {"ωB97M-V in C-PCM": -0.1}}], "free_energy's_parts_kJ_per_mol": {"ωB97M-V energy in a vacuum": 186.1, "ωB97M-V SMD solvation": -185.0, "B3LYP-D4 nuclear motion, with spin and symmetry": -2.8, "total with no outer waters": -1.8, "ωB97M-V change to the model with outer waters": 46.7, "total with 12 outer waters": 45.0}, "species": [{"species": "[CrCl₄(H₂O)₂]⁻", "spin": "quartet", "spins_tried": ["quartet"], "ωB97M-V_⟨S²⟩": 3.789, "coordination_number": 6, "shape": "octahedral", "opposite_each_other": ["Cl and Cl", "Cl and H₂O", "Cl and H₂O"], "bonds_to_the_centre": [{"donor": "Cl", "B3LYP-D4_lengths_Å": [2.326, 2.326, 2.364, 2.365], "ωB97M-V_bond_orders": [0.59, 0.59, 0.49, 0.49]}, {"donor": "H₂O", "B3LYP-D4_lengths_Å": [2.111, 2.113], "ωB97M-V_bond_orders": [0.25, 0.25]}], "ωB97M-V_charges_e": {"Cr": 1.25, "Cl, on average": -0.63, "H₂O, on average": 0.14}, "ωB97M-V_spin_on_the_centre": 2.98, "most_positive_proton": {"on": "O", "ωB97M-V_charge_e": 0.43, "B3LYP-D4_bond_length_Å": 0.972}, "ωB97M-V_levels_eV": {"highest filled": -9.483, "lowest empty": -0.153}, "ωB97M-V_dipole_D": 14.41, "ωB97M-V_SMD_solvation_energy_kJ_per_mol": -298.9, "B3LYP-D4_zero_point_energy_kJ_per_mol": 143.2, "symmetry_number": 2, "searched": {"relaxations by the learned potential": 704, "constitutions ranked by DFT": 20, "forms that DFT began to relax": 22}, "its_clusters_with_outer_waters": [{"hydrogen_bonds_given_to_the_outer_waters": 4, "hydrogen_bonds_taken_from_them": 7, "ωB97M-V_charge_on_them_e": 0.04, "B3LYP-D4_bonds_to_the_centre_Å": {"Cl": [2.366, 2.383, 2.394, 2.399], "H₂O": [2.011, 2.022]}, "ωB97M-V_chemical_potential_less_that_with_no_outer_waters_kJ_per_mol": -32.6}]}, {"species": "Cl⁻", "spin": "singlet", "ωB97M-V_most_negative_donor's_charge_e": -1.0, "ωB97M-V_levels_eV": {"highest filled": -8.9, "lowest empty": 2.17}, "ωB97M-V_dipole_D": 0.0, "ωB97M-V_SMD_solvation_energy_kJ_per_mol": -269.7, "B3LYP-D4_zero_point_energy_kJ_per_mol": 0.0, "symmetry_number": 1, "its_clusters_with_outer_waters": [{"hydrogen_bonds_given_to_the_outer_waters": 0, "hydrogen_bonds_taken_from_them": 4, "ωB97M-V_charge_on_them_e": -0.25, "ωB97M-V_chemical_potential_less_that_with_no_outer_waters_kJ_per_mol": -32.2}, {"hydrogen_bonds_given_to_the_outer_waters": 0, "hydrogen_bonds_taken_from_them": 4, "ωB97M-V_charge_on_them_e": -0.27, "ωB97M-V_chemical_potential_less_that_with_no_outer_waters_kJ_per_mol": -30.5}, {"hydrogen_bonds_given_to_the_outer_waters": 0, "hydrogen_bonds_taken_from_them": 4, "ωB97M-V_charge_on_them_e": -0.26, "ωB97M-V_chemical_potential_less_that_with_no_outer_waters_kJ_per_mol": -31.9}]}, {"species": "[CrCl₅(H₂O)]²⁻", "spin": "quartet", "spins_tried": ["quartet"], "ωB97M-V_⟨S²⟩": 3.795, "coordination_number": 6, "shape": "octahedral", "opposite_each_other": ["Cl and Cl", "Cl and Cl", "Cl and H₂O"], "bonds_to_the_centre": [{"donor": "Cl", "B3LYP-D4_lengths_Å": [2.341, 2.383, 2.385, 2.405, 2.406], "ωB97M-V_bond_orders": [0.56, 0.49, 0.49, 0.46, 0.46]}, {"donor": "H₂O", "B3LYP-D4_lengths_Å": [2.129], "ωB97M-V_bond_orders": [0.24]}], "ωB97M-V_charges_e": {"Cr": 1.21, "Cl, on average": -0.67, "H₂O": 0.12}, "ωB97M-V_spin_on_the_centre": 3.01, "most_positive_proton": {"on": "O", "ωB97M-V_charge_e": 0.42, "B3LYP-D4_bond_length_Å": 0.974}, "ωB97M-V_levels_eV": {"highest filled": -8.892, "lowest empty": 0.014}, "ωB97M-V_dipole_D": 7.17, "ωB97M-V_SMD_solvation_energy_kJ_per_mol": -722.8, "B3LYP-D4_zero_point_energy_kJ_per_mol": 80.2, "symmetry_number": 4, "searched": {"relaxations by the learned potential": 704, "constitutions ranked by DFT": 14, "forms that DFT began to relax": 11}, "B3LYP-D4_harmonic_wavenumbers_cm⁻¹": "79 114 118 146 148 151 167 172 183 201 217 232 278 280 288 339 597 648 1589 3692 3761", "B3LYP-D4_atoms_Å": "Cr 0.000 0.000 0.000; Cl 0.348 1.695 -1.640; Cl -2.114 0.790 0.624; Cl -0.860 -1.469 -1.668; Cl 1.170 1.356 1.606; Cl -0.027 -1.817 1.576; O 1.936 -0.733 -0.498; H 2.582 -0.150 -0.058; H 2.033 -1.592 -0.049", "its_clusters_with_outer_waters": [{"hydrogen_bonds_given_to_the_outer_waters": 2, "hydrogen_bonds_taken_from_them": 9, "ωB97M-V_charge_on_them_e": -0.3, "B3LYP-D4_bonds_to_the_centre_Å": {"Cl": [2.36, 2.372, 2.391, 2.402, 2.445], "H₂O": [2.021]}, "ωB97M-V_chemical_potential_less_that_with_no_outer_waters_kJ_per_mol": -26.4}], "the_first_cluster's_B3LYP-D4_atoms_Å": "Cr 0.000 0.000 0.000; Cl 0.670 2.130 -0.856; Cl -2.228 0.680 0.380; Cl -0.552 -0.711 -2.195; Cl 0.576 0.771 2.247; Cl -0.429 -2.231 0.780; O 1.926 -0.573 -0.216; H 2.628 -0.147 -0.768; H 2.212 -1.500 -0.023; O 4.043 0.472 -1.579; H 4.116 1.231 -0.953; H 3.565 0.827 -2.365; O 2.062 -1.621 -3.732; H 2.769 -1.929 -3.119; H 1.262 -1.539 -3.172; O 2.299 1.174 -3.605; H 2.191 0.206 -3.759; H 1.628 1.393 -2.929; O 4.132 -2.323 -1.958; H 4.262 -1.378 -1.735; H 3.681 -2.695 -1.173; O -2.977 -0.414 3.330; H -2.726 -0.192 2.409; H -2.366 -1.145 3.583; O 1.301 -1.458 4.449; H 2.061 -1.894 4.009; H 1.068 -0.740 3.826; O -1.207 -2.531 3.841; H -0.345 -2.228 4.207; H -1.023 -2.558 2.879; O 3.707 0.490 2.381; H 3.994 0.902 3.211; H 2.728 0.587 2.380; O 3.531 -2.246 2.852; H 4.339 -2.619 3.236; H 3.730 -1.293 2.685; O 2.690 -3.103 0.400; H 1.758 -3.352 0.534; H 3.034 -2.893 1.304; O -1.747 1.889 4.298; H -0.979 1.820 3.703; H -2.265 1.084 4.060; O 3.726 2.454 0.320; H 2.774 2.450 0.097; H 3.799 1.832 1.075"}], "run_times": ["a search by a learned potential (OrbMol-v2, with a cheap continuum), with single points by B3LYP-D4 in C-PCM water in PySCF, 3 runs (3 to 14 atoms): 18 to 134 s each on 8 vCPUs (AMD EPYC, Intel Xeon).", "relaxation of the likeliest forms by B3LYP-D4 in C-PCM water, in PySCF, 7 runs (6 to 14 atoms): 132 to 443 s each on 8 vCPUs (AMD EPYC, Intel Xeon).", "a search by a learned potential (OrbMol-v2, with a cheap continuum), with single points and forces by B3LYP-D4 in C-PCM water in PySCF, 2 runs (12 to 14 atoms): 126 to 186 s each on 8 vCPUs (AMD EPYC).", "a search by a learned potential (OrbMol-v2, with a cheap continuum and a closed-shell stand-in for the centre), with single points and forces by B3LYP-D4 in C-PCM water in PySCF, 4 runs (11 to 12 atoms): 159 to 183 s each on 8 vCPUs (AMD EPYC).", "relaxation of the likeliest forms by B3LYP-D4 in C-PCM water, in PySCF (3 atoms): 17 s on 4 vCPUs (AMD EPYC).", "vibrations by B3LYP-D4 in C-PCM water, in PySCF (3 atoms): 5 s on 4 vCPUs (AMD EPYC).", "def2-TZVPD single points in PySCF, in four functionals in SMD water, and in ωB97M-V also in C-PCM and a vacuum, 9 runs (1 to 11 atoms): 9 to 510 s each on 4 vCPUs (AMD EPYC).", "vibrations by B3LYP-D4 in C-PCM water, in PySCF, 2 runs (9 to 11 atoms): 188 to 226 s each on 16 vCPUs (AMD EPYC, Intel Xeon).", "a search of outer waters by a learned potential (OrbMol-v2, with a cheap continuum), 5 runs (37 to 47 atoms): 419 to 781 s each on 32 vCPUs (AMD EPYC).", "relaxation with outer waters by B3LYP-D4 in C-PCM water, in PySCF, 7 runs (37 to 47 atoms): 310 to 1,916 s each on 16 vCPUs (AMD EPYC, Intel Xeon).", "a search of outer waters by a learned potential (OrbMol-v2, with a cheap continuum), with a closed-shell stand-in for the centre, 2 runs (45 to 47 atoms): 1,041 to 1,082 s each on 32 vCPUs (AMD EPYC).", "vibrations with outer waters by B3LYP-D4 in C-PCM water, in PySCF, 9 runs (37 to 47 atoms): 642 to 2,060 s each on 32 vCPUs (AMD EPYC, Intel Xeon).", "def2-TZVPD single points in PySCF, in three functionals in SMD water, 2 runs (45 to 47 atoms): 1,254 to 1,508 s each on 16 vCPUs (AMD EPYC).", "single point by B3LYP-D4 in C-PCM water, in PySCF (1 atoms): 11 s on 4 vCPUs (AMD EPYC).", "def2-TZVPD single points in PySCF, in three functionals in SMD water, 3 runs (37 atoms): 535 to 639 s each on 8 vCPUs (AMD EPYC, Intel Xeon)."]}